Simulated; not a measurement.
{"formula": "Ba2Ag2CoO2Se2", "space_group": "I4/mmm", "property": "surface energy and band edges", "of": {"face": "(1 0 5)", "termination": "half a plane of O, with Ag at 0.73 Å beneath it as cut"}, "method": {"name": "r²SCAN on a slab", "program": "dft", "known_error": "Magnets with a gap are untested, and on ten faces of other crystals ionisation energies were on average 0.8 eV too low in r²SCAN and 0.4 eV off in HSE06, and up to 1.7 and 1.1 too low."}, "notes": ["The slab was started in the crystal's magnetic order, and no other was tried at the face.", "The band edges are the crystal's own, and leave out the face's states in the gap.", "The moments are sizes, for each element's outermost atoms, however deep those lie. Each is within a sphere whose radius is about 0.4 of its atom's shortest bond, so a change in that bond at the face changes the value by that alone.", "The cut leaves half of one plane on each side, and a face that ends in a whole plane can have very different values.", "The slab's atoms weren't shaken in DFT, so any distortion that orders the orbitals at the face may have been missed. In our tests with a U on six faces whose ions have a choice of orbitals, shaking lowered two surface energies, by 12 and 23%.", "The slab is bare and stoichiometric. A learned potential (PET-OMat) chose its cut and starting positions, from which r²SCAN relaxed it, with its middle held. A reconstruction may have been missed.", "The remaining notes are on the crystal's structure and ground state.", "r²SCAN can choose the wrong magnetic order, or give one to a crystal that really has none."], "caution": "Some of these results are doubtful; see the notes after them.", "structure": {"cell": {"a": 4.202, "c": 20.323}, "sites": [["Ag", "4d", 0, 0.5, 0.25], ["Ba", "4e", 0, 0, 0.4134], ["Co", "2a", 0, 0, 0], ["O", "4c", 0, 0.5, 0], ["Se", "4e", 0, 0, 0.1616]], "relaxed_in": "r²SCAN", "starting_structure": "a measured one from the Crystallography Open Database", "slab": {"atoms": 108, "thickness_A": 17.5, "surface_cell": {"a": 8.4, "b": 14.76, "gamma": 98.2}}}, "values": {"surface_energy_J_per_m2": 0.46, "ionisation_energy_eV": 4.36, "electron_affinity_eV": 3.14, "gap_at_face_eV": 0.81, "filled_surface_states_above_valence_top_eV": 0.4, "tensile_surface_stress_averaged_over_directions_N_per_m": -0.5, "outer_atoms_move_out_from_slab_middle_A": {"O": -0.51}, "moment_within_spheres_of_topmost_atoms_μB": {"Co": 2.18}, "their_moment_within_spheres_in_the_crystal_μB": {"Co": 2.43}}, "ground_state": {"method": "r²SCAN", "program": "dft", "energy_above_hull_meV_per_atom": 62, "magnetic_order": "antiferromagnetic"}, "notes_on_the_results": {"notes": ["A calculation of the band edges in HSE06 failed.", "The surface stress isn't converged with thickness: a thinner slab gives -0.3 N/m.", "The cut breaks 6.5 Ba–O (2.74 Å), 6.5 Ba–Se (3.34 Å), 3.3 Ag–Se (2.76 Å) and 1.6 Co–O (2.10 Å) bonds per nm², besides 3.3 Ag–Ag (2.97 Å) and 3.3 Co–Se (3.28 Å) contacts, for the two new faces together.", "The remaining notes are on the crystal's structure and ground state.", "Without a U, the gap in r²SCAN of a compound with moments on an open d shell can be several times too narrow."]}, "run_times": {"this_property": ["The learned potential PET-OMat, first guess at the structure, which DFT may not use (18 atoms): 14 s on 4 vCPUs (AMD EPYC).", "The learned potential PET-OMat, screening and relaxations of candidate slabs, 5 runs: from 1.7 min (at most 96 atoms, 1 face) to 6.0 min (at most 96 atoms, 11 faces) on 16 vCPUs (AMD EPYC), summing to 17 min.", "r²SCAN relaxation in a fixed cell, 10 runs (spin-polarised, cell with vacuum): from 57 s (36 atoms, 9 k-points, 6 steps) to 36 min (90 atoms, 6 k-points, 9 steps) on 16 vCPUs (AMD EPYC), summing to 2.0 h.", "r²SCAN single point, 20 runs (spin-polarised): from 35 s (36 atoms, 9 k-points, cell with vacuum) to 42 min (90 atoms, 12 k-points, cell with vacuum) on 16 vCPUs (AMD EPYC), summing to 3.1 h.", "r²SCAN single point, 2 runs (18 atoms, spin-polarised): 3.8 min (48 k-points) and 6.8 min (42 k-points) on 4 vCPUs (AMD EPYC).", "r²SCAN single point with band energies, 5 runs (spin-polarised, cell with vacuum): from 5.3 min (54 atoms, 25 k-points, bands at 28 k-points) to 46 min (90 atoms, 12 k-points, bands at 17 k-points) on 16 vCPUs (AMD EPYC), summing to 2.1 h.", "r²SCAN single point with band energies (18 atoms, 20 k-points, bands at 1 k-point, spin-polarised): 33 s on 4 vCPUs (AMD EPYC).", "HSE06 single point with band energies (18 atoms, 20 k-points, bands at 1 k-point, spin-polarised): 70 s on 16 vCPUs (AMD EPYC).", "HSE06 single point, out of memory (72 atoms, 4 k-points, spin-polarised, cell with vacuum): 12 s on 16 vCPUs (AMD EPYC).", "HSE06 single point (36 atoms, 9 k-points, spin-polarised, cell with vacuum): 1.7 h on 16 vCPUs (AMD EPYC).", "HSE06 single point, with its SCF unconverged, 2 runs (36 atoms, 9 k-points, spin-polarised, cell with vacuum): 10 to 17 min each on 16 vCPUs (AMD EPYC).", "HSE06 single point, with its SCF unconverged, 2 runs (54 atoms, 4 k-points, spin-polarised, cell with vacuum): 18 to 32 min each on 32 vCPUs (AMD EPYC).", "HSE06 single point, unfinished (54 atoms, 4 k-points, spin-polarised, cell with vacuum): 5.0 h on 32 vCPUs (AMD EPYC).", "Together these used 343 vCPU-hours.", "These runs were for 5 cuts of its faces together."]}}